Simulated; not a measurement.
{"formula": "NaPO3NH3", "space_group": "P6_3", "property": "lattice thermal conductivity", "of": {"temperature_K": 600}, "method": {"name": "the phonons' Boltzmann equation with three-phonon, four-phonon and isotope scattering, and wave-like tunnelling between branches, on forces from r²SCAN", "program": "The DFT code, phono3py 4.13 and FourPhonon 1.3, with our own scripts for the force constants", "known_error": "In our tests near 300 K, some in PBEsol, crystals that were too anharmonic for this method or had imaginary modes came out at 0.3 to 4 times the measured value."}, "notes": ["The crystal is taken as perfectly ordered, and any mixing of its elements on one kind of site, as in a solid solution, would usually lower the conductivity, and greatly if their masses differ widely.", "Wavevectors q are in the reciprocal axes of the conventional cell.", "The remaining notes are on the crystal's structure and ground state.", "The gap in r²SCAN is typically 20 to 30% too narrow, by our tests."], "caution": "Some of these results are doubtful; see the notes after them.", "values": {"conductivity_W_per_m_K": null}, "structure": {"cell": {"a": 5.743, "c": 5.995}, "sites": [["Na", "2a", 0, 0, 0], ["P", "2b", "1/3", "2/3", 0.1901], ["O", "6c", 0.1495, 0.3739, 0.2485], ["N", "2b", "1/3", "2/3", 0.8923], ["H", "6c", 0.1549, 0.6473, 0.8314]], "relaxed_in": "r²SCAN", "starting_structure": "a calculated one from the Materials Project"}, "ground_state": {"method": "r²SCAN", "program": "dft", "energy_above_hull_meV_per_atom": 0, "magnetic_order": "none"}, "notes_on_the_results": {"notes": ["The conductivity isn't settled, since the calculation gives its phonons a mean width of 8.4% of their frequencies, which is too wide for the method, whose limit is 8%. That width may be the method's error, since the crystal has stiff bonds, with phonons up to 3116 cm⁻¹, and where such bonds swing, as in a molecular ion, this method can overstate four-phonon scattering. Without four-phonon scattering, whose calculated rates are unsure once they are so high, the mean width would be 3.3%. The fitted force constants give no imaginary phonon.", "The solution itself came to 1.77 W/(m K), as a mean over directions. That and the figures below may be far off, and count as no values. In our tests, crystals that were too anharmonic mostly came out at 0.4 to 0.9 times their measured conductivities, but CuI at 4 times. The force constants were fitted to the forces in 78 randomly displaced supercells, with Born charges found by perturbation theory with r²SCAN.", "By direction, the solution came to 1.88 W/(m K) in the plane of a and b, and 1.54 along c.", "The heat capacity is 3.07 MJ/(m³ K). In displacements as large as classical thermal motion's, the cubic forces are 23% of the harmonic ones. The strongest bonds set that figure, which says little of a loosely held atom. Over all the modes, most of which carry little heat, the phonons' widths are on average 8.4% of their frequencies, and would be 3.3% without four-phonon scattering. Four-phonon collisions make 23% of the scattering of those that carry the heat.", "Half of the heat is carried by phonons below 83 cm⁻¹, and nine tenths below 181, in a spectrum that reaches 3116 and whose widest gap runs from 1659 to 3028. Half is carried by free paths of over 3.9 nm, in modes that hold 1.3% of the heat capacity. Half is carried by phonons that are faster than 3.1 km/s, and half by those that live longer than 1.2 ps. These medians follow whichever modes still carry the heat, so more scattering can raise them.", "By frequency, in steps of 50 cm⁻¹ from zero, the shares of the heat are 20, 43, 24, 4, 3 and 1%, with 5% above 300. By branch, counted from the lowest at each wavevector, the first 6 carry 27, 22, 29, 3, 4 and 2%, and the other 48 together 12%.", "These are the 8 modes with the largest shares of the heat on this mesh of 343 wavevectors, each with its number of equivalent wavevectors, its frequency, speed and lifetime, and their joint share: branch 3 at q = (1/7, 0, 0), ×6, 63 cm⁻¹, 6.3 km/s, 2.2 ps, 6.6%; branch 1 at q = (1/7, 0, 1/7), ×12, 39 cm⁻¹, 3.1 km/s, 5.0 ps, 5.9%; branch 3 at q = (1/7, 0, 1/7), ×12, 77 cm⁻¹, 5.9 km/s, 1.2 ps, 5.1%; branch 3 at q = (0, 0, 1/7), ×2, 39 cm⁻¹, 4.7 km/s, 7.8 ps, 3.8%; branch 1 at q = (1/7, 0, 2/7), ×12, 58 cm⁻¹, 3.0 km/s, 3.7 ps, 3.3%; branch 2 at q = (1/7, 0, 1/7), ×12, 47 cm⁻¹, 3.6 km/s, 1.9 ps, 3.0%; branch 2 at q = (1/7, 0, 0), ×6, 37 cm⁻¹, 3.9 km/s, 2.6 ps, 3.0%; branch 1 at q = (1/7, 0, 0), ×6, 35 cm⁻¹, 3.6 km/s, 3.1 ps, 3.0%. The modes nearest Γ also stand for the longer waves that the mesh misses, so their shares, and those of the lowest frequencies, depend on the mesh. The four-phonon rates are sampled at random, so the lifetime and share of a mode that is scattered mostly that way can be far off.", "It would be 23% higher without four-phonon scattering, the same with one isotope of each element, and 1% higher by relaxation times. Tunnelling between modes gives 40% of it, or 0.70 W/(m K), which is left out of the shares of the heat above. Our own correction for the longest sound waves, which phono3py's mesh samples poorly, gives 8% of the conductivity. In grains of 100 nm, whose walls scatter every phonon, it is 1.69 W/(m K), or 95% as much. Of the heat in those grains, tunnelling aside, half is carried below 86 cm⁻¹ and nine tenths below 185, and the lowest three branches carry 77%. With the bulk crystal's tunnelling, the conductivity within such a grain is 1.81 W/(m K) along a, 1.81 along b and 1.45 along c. Tunnelling isn't calculated again for the mean values without four-phonon scattering, with one isotope of each element and in grains, but is held at 0.70 W/(m K).", "By the fitted force constants, the lowest optical mode at Γ is 127 cm⁻¹, with 66% of its kinetic energy on O, 17% on P and 13% on Na; and the lowest mode of the waves that double the cell, at A, is 90 cm⁻¹, moving the atoms mostly perpendicular to c, with 48% of its kinetic energy on O, 23% on P and 19% on Na.", "At 600 K its phonons are strongly damped. Heat then also shifts their frequencies, which is left out, and can change the value by a third or more. The widths and the four-phonon share may be too high, and the conductivity too low, since the crystal has stiff bonds, with phonons up to 3116 cm⁻¹, and where such bonds swing, as in a molecular ion, this method can overstate four-phonon scattering. Hydrogen's zero-point motion is large, and its effect on the force constants is left out. In our test, r²SCAN gave LiH 1.5 times its measured conductivity, and NaH 3 times a pressed pellet's.", "A separate calculation of its harmonic spectrum, by frozen waves, found no imaginary mode at its own wavevectors."]}, "run_times": {"this_property": ["Drawing of randomly displaced supercells: 3 s on 4 vCPUs (Intel Xeon).", "r²SCAN single point, 74 runs: from 8 s (72 atoms, 6 k-points) to 14 s (90 atoms, 9 k-points) on 16 vCPUs, summing to 13 min.", "r²SCAN single point, 8 runs (54 atoms): from 13 s to 21 s (both of those: 2×2×2 k-mesh) on 4 vCPUs, summing to 2.1 min.", "r²SCAN DFPT permittivity and Born charges with their ground state (18 atoms, 4×4×4 k-mesh, further k-points of its own for the field's response): 8 s on 16 vCPUs (AMD EPYC).", "phono3py and FourPhonon, phonon Boltzmann transport with three-phonon scattering and randomly sampled four-phonon processes, after a fit of force constants to given forces (18 atoms, 343 three-phonon q-points): 3.0 min on 16 vCPUs (Intel Xeon).", "Together these used 4.3 vCPU-hours."]}}